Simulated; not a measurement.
{"formula": "PuO2", "space_group": "Fm-3m", "property": "surface energy and band edges", "of": {"face": "(1 1 0)", "termination": "PuO2, with PuO2 at 1.90 Å beneath it as cut"}, "method": {"name": "r²SCAN on a slab", "program": "dft", "known_error": "Magnets with a gap are untested, and on ten faces of other crystals ionisation energies were on average 0.8 eV too low in r²SCAN and 0.4 eV off in HSE06, and up to 1.7 and 1.1 too low."}, "notes": ["The slab was started in the crystal's magnetic order, and no other was tried at the face.", "Its f electrons can settle in other orbitals than the crystal's, which isn't checked directly. In our tests that moved a metal's surface energy by about 0.1 J/m², and made an oxide's far too high.", "The band edges are the crystal's own, and leave out the face's states in the gap.", "The moments are sizes, for each element's outermost atoms, however deep those lie. Each is within a sphere whose radius is about 0.4 of its atom's shortest bond, so a change in that bond at the face changes the value by that alone.", "The cut breaks 19.3 Pu–O (2.32 Å) bonds per nm², for the two new faces together.", "The slab's atoms weren't shaken in DFT, so any distortion that orders the orbitals at the face may have been missed. In our tests with a U on six faces whose ions have a choice of orbitals, shaking lowered two surface energies, by 12 and 23%.", "The slab is bare and stoichiometric. A learned potential (PET-OMat) chose its cut and starting positions, from which r²SCAN relaxed it, with its middle held. A reconstruction may have been missed.", "The remaining notes are on the crystal's structure and ground state.", "A partly filled 5f shell has several states in r²SCAN, and a calculation can end in one that is up to 0.1 eV per atom above the lowest, with another gap and another ranking of the magnetic orders.", "r²SCAN puts the filled 5f levels of plutonium too high and the empty ones too low, so the real gap may be much wider than r²SCAN's, as it was by 1.5 to 2 eV in our tests of three dioxides.", "With spin–orbit coupling a gap in r²SCAN is usually too narrow, so it needn't be nearer the real one than the gap without.", "r²SCAN can choose the wrong magnetic order, or give one to a crystal that really has none."], "caution": "Some of these results are doubtful; see the notes after them.", "values": {"surface_energy_J_per_m2": 1.41, "ionisation_energy_eV": 4.46, "electron_affinity_eV": 3.18, "gap_at_face_eV": 1.08, "filled_surface_states_above_valence_top_eV": 0.2, "tensile_surface_stress_averaged_over_directions_N_per_m": 2.3, "outer_atoms_move_out_from_slab_middle_A": {"Pu": -0.16, "O": -0.06}, "moment_within_spheres_of_topmost_atoms_μB": {"Pu": 3.53}, "their_moment_within_spheres_in_the_crystal_μB": {"Pu": 3.63}}, "structure": {"cell": {"a": 5.403}, "sites": [["Pu", "4a", 0, 0, 0], ["O", "8c", 0.25, 0.25, 0.25]], "relaxed_in": "r²SCAN", "starting_structure": "a measured one from the Crystallography Open Database", "slab": {"atoms": 54, "thickness_A": 17.1, "surface_cell": {"a": 6.59, "b": 6.67, "gamma": 70.8}}}, "ground_state": {"method": "r²SCAN", "program": "dft", "energy_above_hull_meV_per_atom": 0, "magnetic_order": "antiferromagnetic"}, "notes_on_the_results": {"notes": ["The final run lies 0.13 J/m² below the end of the relaxation, so it may be in another state of its spins or orbitals, in which the atoms weren't relaxed.", "A calculation of the band edges in HSE06 failed.", "The surface stress isn't converged with thickness: a thinner slab gives 1.9 N/m.", "The final run leaves forces of up to 0.17 eV/Å, so the moves are rough.", "The values leave out spin–orbit coupling, which takes the crystal's gap from 1.28 to 0.59 eV, and can move both band edges.", "The remaining notes are on the crystal's structure and ground state.", "The ground state's moments on plutonium are the spins alone, without the orbital moments that spin–orbit coupling brings. The real moments on plutonium, and their order, may be quite different, or they may vanish.", "A distortion to a lower symmetry strains the crystal by up to 0.9% and shifts atoms by up to 0.03 Å, which is averaged out in the structure that is given."]}, "run_times": {"this_property": ["The learned potential PET-OMat, screening and relaxations of candidate slabs, 3 runs (at most 96 atoms): from 38 s (1 face) to 1.7 min (7 faces) on 16 vCPUs (AMD EPYC), summing to 3.0 min.", "r²SCAN relaxation in a fixed cell, 6 runs (spin-polarised, cell with vacuum): from 55 s (18 atoms, 25 k-points, 4 steps) to 34 min (48 atoms, 10 k-points, 5 steps) on 16 vCPUs (AMD EPYC), summing to 62 min.", "r²SCAN single point, 5 runs (spin-polarised): from 53 s (6 atoms, 2,475 k-points) to 5.3 min (30 atoms, 18 k-points, cell with vacuum) on 16 vCPUs, summing to 15 min.", "r²SCAN single point, 3 runs (spin-polarised): from 29 s (6 atoms, 180 k-points) to 10 min (30 atoms, 8 k-points, cell with vacuum) on 4 vCPUs (AMD EPYC), summing to 11 min.", "r²SCAN single point, 2 runs (spin-polarised, cell with vacuum): 4.2 min (54 atoms, 25 k-points) and 31 min (48 atoms, 18 k-points) on 32 vCPUs.", "r²SCAN single point with band energies (54 atoms, 25 k-points, bands at 20 k-points, spin-polarised, cell with vacuum): 9.8 min on 16 vCPUs (AMD EPYC).", "r²SCAN single point with band energies (6 atoms, 108 k-points, bands at 1 k-point, spin-polarised): 8 s on 4 vCPUs (AMD EPYC).", "r²SCAN single point with band energies (48 atoms, 18 k-points, bands at 35 k-points, spin-polarised, cell with vacuum): 32 min on 32 vCPUs (AMD EPYC).", "HSE06 single point with band energies, 2 runs (6 atoms, 108 k-points, bands at 3 k-points, spin-polarised): 52 to 80 s each on 16 vCPUs (AMD EPYC).", "PBEsol+U single point, 4 runs (6 atoms, 32 k-points, spin-polarised): 4 to 29 s each on 4 vCPUs (Intel Xeon), summing to 43 s.", "PBEsol+U search for the lowest filling of the orbitals (6 atoms, 32 k-points, spin-polarised, light settings): 3.5 min on 4 vCPUs (Intel Xeon).", "HSE06 single point, with its SCF unconverged, 4 runs (spin-polarised, cell with vacuum): from 5.9 min (36 atoms, 9 k-points) to 6.1 min (30 atoms, 8 k-points) on 16 vCPUs (AMD EPYC), summing to 24 min.", "r²SCAN relaxation in a fixed cell, with its SCF unconverged (48 atoms, 10 k-points, spin-polarised, cell with vacuum): 8.8 min on 16 vCPUs (AMD EPYC).", "Together these used 70 vCPU-hours.", "These runs were for 3 cuts of its faces together."]}}